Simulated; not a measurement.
{"formula": "Cu2CdSnSe2S2", "space_group": "C2", "property": "band gap", "method": {"name": "HSE06, without phonons or spin–orbit coupling, but for the values that name the coupling", "program": "dft", "known_error": "In our tests on 80 compounds of Cu or Ag, HSE06 missed the measured gap by 0.35 eV on average, and was usually too narrow."}, "notes": ["The change that spin–orbit coupling makes to the gap is from HSE06 made self-consistent with it."], "structure": {"cell": {"a": 12.514, "b": 5.706, "c": 5.722, "beta": 116.73}, "sites": [["Cu", "4c", 0.2497, 0, 0.7203], ["Cd", "2a", 0, 0.992, 0], ["Sn", "2b", 0, 0.5105, 0.5], ["Se", "4c", 0.143, 0.2598, 0.8858], ["S", "4c", 0.1374, 0.7453, 0.3945]], "relaxed_in": "r²SCAN", "starting_structure": "a calculated one from the Open Quantum Materials Database"}, "values": {"band_gap_eV": 0.86, "gap_type": "direct", "valence_top_at": "Γ", "conduction_bottom_at": "Γ", "least_direct_gap_eV": 0.86, "band_gap_with_spin_orbit_eV": 0.83, "least_direct_gap_with_spin_orbit_eV": 0.83}, "ground_state": {"method": "r²SCAN", "program": "dft", "energy_above_hull_meV_per_atom": 16, "band_gap_eV": 0.12, "band_gap_with_spin_orbit_eV": 0.12, "magnetic_order": "none"}, "notes_on_the_results": {"notes": ["The coupling changes the ground state's gap, and its direct gaps on average, by so little that the bands are taken not to be inverted by it."]}, "run_times": {"this_property": ["HSE06 single point with band energies, 4 runs (8 atoms): from 21 s (60 k-points, bands at 1 k-point) to 53 s (75 k-points, bands at 5 k-points) on 16 vCPUs, summing to 2.1 min.", "HSE06 single point, 2 runs (8 atoms): 37 s (75 k-points) and 46 s (60 k-points) on 16 vCPUs.", "HSE06+SOC single point with band energies, 2 runs (8 atoms, 60 k-points): 5.3 min (bands at 1 k-point) and 7.5 min (bands at 5 k-points) on 16 vCPUs (Intel Xeon).", "Together these used 4.3 vCPU-hours."]}}